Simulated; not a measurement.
{"formula": "Y2RuGe", "space_group": "P2_1/m", "property": "relaxed structure and formation energy", "method": {"name": "r²SCAN", "program": "dft", "known_error": "On alloys and other crystals with few anions or none in our tests, it missed measured formation enthalpies by 0.05 eV per atom and volumes by 1.5% on average. Its competing phases and elements may have used any of our builds. Put on one zero, their energies agreed within 0.13 meV per atom in nine of ten, but about one magnetic run in fifty ended in another state."}, "notes": ["The hull is built from a list of measured and predicted phases of these elements, in the same method. Most of those were relaxed by a learned potential and then loosely by DFT, which in a few left the potential's cell as it was.", "In our tests the cohesive energies of 22 transition metals missed by 0.4 eV per atom on average, and a compound carries its elements' errors in proportion.", "The states at the Fermi level are averaged over about 0.1 eV.", "A label such as Y1 counts that element's sites, in the structure's order.", "The formation energy is relative to hcp Y (ferromagnetic in r²SCAN, unlike the real metal; the moments lower that metal by about 40 meV per Y atom), hcp Ru and diamond Ge.", "Our list of phases has no other structure of this formula, so none was compared."], "values": {"formation_energy_eV_per_atom": -0.654, "energy_above_hull_meV_per_atom": 70, "cohesive_energy_eV_per_atom": 5.26, "band_gap_eV": 0.0, "states_at_fermi_level_per_eV_per_atom": 0.46, "unenhanced_sommerfeld_coefficient_mJ_per_K2_per_mol_of_atoms": 1.09, "density_g_per_cm3": 6.56, "volume_Å3_per_atom": 22.26, "magnetic_order": "none", "dimensions_of_bonding": 3, "is_polar": false, "nearest_neighbours_Å": {"Ru–Ge": 2.54, "Y–Ru": 2.82}, "neighbours": {"Y1": "3 Ru (2 at 2.82 and 1 at 3.28 Å), 4 Ge (2 at 3.03, 1 at 3.16 and 1 at 3.23 Å) and 6 Y (2 at 3.64, 2 at 3.68 and 2 at 3.71 Å)", "Y2": "3 Ru (2 at 2.87 and 1 at 3.06 Å), 3 Ge (2 at 3.04 and 1 at 3.09 Å) and 8 Y at 3.62 to 3.71 Å [1 more Ru at 3.49 Å]", "Ru": "2 Ge at 2.54 Å (93° apart) and 6 Y at 2.82 to 3.28 Å", "Ge": "2 Ru at 2.54 Å (93° apart) and 7 Y at 3.03 to 3.23 Å"}, "shortest_distances_of_other_pairs_Å": {"Ru–Ru": 3.68, "Ge–Ge": 3.68}, "lowest_mixture_of_other_formulas": [{"formula": "Y4Ge3", "space_group": "I-43d", "share_of_atoms": 0.583, "formation_energy_eV_per_atom": -1.013, "structure_is_by_analogy": true}, {"formula": "YRu2", "space_group": "P6_3/mmc", "share_of_atoms": 0.312, "formation_energy_eV_per_atom": -0.314, "structure_is_from": "the Materials Project"}, {"formula": "Y3Ru2", "space_group": "I4/mmm", "share_of_atoms": 0.104, "formation_energy_eV_per_atom": -0.331, "structure_is_by_analogy": true}], "energy_above_that_mixture_meV_per_atom": 70}, "structure": {"cell": {"a": 6.019, "b": 3.68, "c": 8.454, "beta": 108.06}, "sites": [["Y", "2e", 0.2001, 0.25, 0.4175], ["Y", "2e", 0.7272, 0.25, 0.9439], ["Ru", "2e", 0.1183, 0.25, 0.7838], ["Ge", "2e", 0.6352, 0.25, 0.2838]], "relaxed_in": "r²SCAN", "before_relaxation": {"source": "a calculated one from the Alexandria database", "space_group": "P2_1/m", "cell": {"a": 6.05, "b": 3.67, "c": 8.483, "beta": 107.2}, "sites": [["Y", "2e", 0.2025, 0.25, 0.4184], ["Y", "2e", 0.7277, 0.25, 0.9431], ["Ru", "2e", 0.116, 0.25, 0.7837], ["Ge", "2e", 0.6323, 0.25, 0.2831]]}}, "notes_on_the_results": {"notes": ["DFT reaches this structure both by itself and after a learned potential has taken the relaxation's first steps. No distortion of lower symmetry was looked for, except any that an order of spins or orbitals brings, so the crystal may be unstable against one.", "No lower state came from starting with parallel or opposed spins."]}, "run_times": {"relaxation_and_ground_state": ["The learned potential PET-MAD, first guess at the structure, which DFT may not use (8 atoms): 12 s on 4 vCPUs (AMD EPYC).", "r²SCAN single point, 10 runs (8 atoms): from 11 s (180 k-points, light settings) to 36 s (180 k-points, spin-polarised, light settings) on 4 vCPUs (AMD EPYC), summing to 3.1 min.", "r²SCAN single point, 5 runs: from 9 s (8 atoms, 486 k-points) to 21 s (16 atoms, 90 k-points, spin-polarised, light settings) on 16 vCPUs (AMD EPYC), summing to 81 s.", "r²SCAN relaxation, 2 runs (8 atoms, 240 k-points): 12 s (5 steps) and 22 s (8 steps) on 16 vCPUs (AMD EPYC).", "r²SCAN relaxation (8 atoms, 96 k-points, 4 steps): 13 s on 4 vCPUs (AMD EPYC).", "r²SCAN single point with band energies (8 atoms, 270 k-points, bands at 351 k-points): 14 s on 16 vCPUs (AMD EPYC).", "Together these used 48 vCPU-minutes."]}}